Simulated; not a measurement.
{"material": "P6₃/mmc Ti(0001) on I4/mmm Pt₂Si(101)", "family": "joints between two conductors", "design": {"substrate": "Pt2Si", "film": "Ti", "fit": 1}, "method": "One abrupt interface between two stoichiometric slabs in vacuum, at 0 K, with the film strained to the substrate. Indices are on the axes of each space group's standard setting. Each crystal was relaxed beforehand in r²SCAN+rVV10 in VASP. The learned potential PET-MAD ranked its faces and endings, and with D3 chose the arrangement, and but for magnetic metals and some other magnets set the film's thinning and inner displacements and each slab's far face, which DFT holds as they are. r²SCAN+rVV10 in our DFT code (PAW, 480 eV, dipole correction) relaxed up to 6 Å on each side of the interface, and the same atoms of each slab alone, for up to three pairs of endings. The values are those of the pair with the highest work of separation less the cost of its two cuts, which is the potential's less what the bare slabs gain in DFT.", "check_against_measurements": {"summary": "The works were compared with published values for 30 pairs. The 6 pairs of solid elements, whose values rest on estimated surface energies, were 0.27 J/m² off (root mean square), but the 24 of a metal on a carbide, nitride or boride, mostly measured as liquid drops and then raised by 28% (the median by which the solid metals' calculated surface energies exceed their liquids' measured surface tensions), were 1.3 J/m² too high on average, and their differences hardly beat predicting none (1.15 against 1.26 J/m²). The work functions of 41 faces, nearly all of elements, were 0.31 eV off, and 0.11 eV too low on average. Works between other compounds, and the distance, are unchecked. About a fifth of the library was added after this comparison: most of its magnets, ordered alloys and semimetals, every crystal of over 24 atoms, and those with Pr, Nd or a noble gas.", "properties": {"work of separation": {"bar": "missed, with an error in a change of 1.18 J/m², against a bar of 0.45 and 1.44 for predicting no change", "least_change_taken_as_resolved": "1.45 J/m²"}, "contact potential": {"bar": "missed, with an error in a change of 0.41 eV, against a bar of 0.30 and 0.82 for predicting no change", "least_change_taken_as_resolved": "0.45 eV"}}}, "warnings": ["Nothing tests how far the two crystals would react in time, or whether this interface could be grown. Other faces, endings or oxygen contents can give very different values."], "substrate": {"formula": "Pt2Si", "space_group": "I4/mmm", "lattice_lengths_A": [3.938, 3.938, 5.954], "face": "(101)", "cells_in_the_ending": 1, "outer_planes_before_relaxing": "Pt, Si at 0.8 Å, Pt at 1.6 Å", "on_the_relaxed_bare_face": "each element's outermost atom lies at a depth of 0.0 Å for Pt and 0.5 Å for Si", "bare_work_function_eV": 5.03}, "film": {"formula": "Ti", "space_group": "P6_3/mmc", "lattice_lengths_A": [2.93, 2.93, 4.638], "face": "(0001)", "cells_in_the_ending": 1, "outer_planes_before_relaxing": "Ti, Ti at 2.3 Å", "note": "The lattice lengths are the unstrained crystal's, and the bare levels the strained film's.", "bare_work_function_eV": 4.64}, "fit": "13 cells of Ti(0001) on 7 of Pt₂Si(101), with [2-750] along [15-1], in 98.4 Å² and 149 atoms; the film is strained by +3.2% and −1.4% in the plane and −0.8% along its normal", "values": {"work_of_separation_J_per_m2": 4.31, "shortest_distance_across_A": 2.45, "contact_potential_eV": -0.39}, "standard_errors": {}, "definitions": {"work_of_separation_J_per_m2": "The energy to part the interface into two relaxed slabs, with the film still strained.", "shortest_distance_across_A": "The shortest distance between an atom of the substrate and one of the film.", "contact_potential_eV": "The film's work function less the substrate's, on the bare faces that join."}, "search": ["the learned potential PET-MAD, with D3's dispersion, relaxed 32 placings, and has a work of separation of 4.68 J/m² for this one", "Pt₂Si ends, before relaxing and in one cell of its face, in Pt, Si at 0.8 Å, Pt at 1.6 Å", "Ti ends, before relaxing and in one cell of its face, in Ti, Ti at 2.3 Å"], "other_endings": [], "bonding": "shortest distance across 2.45 Å (Ti–Pt, the film's atom first); contacts within 1.17 times their covalent radii and 0.7 Å of both atoms' shortest: Ti–Pt 22.4 per nm² at 2.45–3.23 Å, Ti–Si 13.2 per nm² at 2.71–3.09 Å", "structure": {"cell_A": [[-9.845, 3.569, 0.0], [-7.876, -7.139, 0.0], [0.0, 0.0, 35.84]], "symbols": "Pt Si Pt Pt Si Pt Pt Si Pt Pt Si Pt Pt Si Pt Pt Si Pt Pt Si Pt Pt Si Pt Pt Si Pt Pt Si Pt Pt Si Pt Pt Si Pt Pt Si Pt Pt Si Pt Pt Si Pt Pt Si Pt Pt Si Pt Pt Si Pt Pt Si Pt Pt Si Pt Pt Si Pt Pt Si Pt Pt Si Pt Pt Si Pt Pt Si Pt Pt Si Pt Pt Si Pt Pt Si Pt Ti Ti Ti Ti Ti Ti Ti Ti Ti Ti Ti Ti Ti Ti Ti Ti Ti Ti Ti Ti Ti Ti Ti Ti Ti Ti Ti Ti Ti Ti Ti Ti Ti Ti Ti Ti Ti Ti Ti Ti Ti Ti Ti Ti Ti Ti Ti Ti Ti Ti Ti Ti Ti Ti Ti Ti Ti Ti Ti Ti Ti Ti Ti Ti Ti", "substrate_atoms": 84, "positions_from_the_learned_potential_A": [[-11.82, -1.98, 6.85], [-9.85, -3.19, 7.33], [-9.85, -0.78, 8.29], [-9.85, -3.15, 9.86], [-9.85, -0.8, 10.7], [-11.81, -2.02, 11.5], [-9.84, -0.93, 13.14], [-11.81, -2.12, 13.92], [-9.81, -3.33, 14.73], [-11.82, -2.17, 16.29], [-13.74, -3.33, 17.13], [-9.91, -1.05, 17.86], [-9.85, 1.59, 6.85], [-7.88, 0.38, 7.33], [-7.88, 2.79, 8.29], [-7.88, 0.42, 9.86], [-7.88, 2.77, 10.7], [-9.84, 1.55, 11.5], [-7.88, 2.64, 13.14], [-9.84, 1.42, 13.95], [-7.88, 0.17, 14.82], [-9.84, 1.39, 16.38], [-11.87, 0.28, 17.34], [-7.79, 2.61, 17.87], [-7.88, -1.98, 6.85], [-5.91, -3.19, 7.33], [-5.91, -0.78, 8.29], [-5.91, -3.15, 9.86], [-5.91, -0.8, 10.7], [-7.88, -2.02, 11.5], [-5.91, -0.93, 13.14], [-7.84, -2.14, 14.0], [-5.9, -3.37, 14.78], [-7.7, -2.18, 16.48], [-9.8, -3.35, 17.14], [-5.86, -0.7, 18.18], [-5.91, 1.59, 6.85], [-3.94, 0.38, 7.33], [-11.82, -4.35, 8.29], [-3.94, 0.42, 9.86], [-11.81, -4.37, 10.7], [-5.91, 1.55, 11.5], [-11.81, -4.5, 13.14], [-5.92, 1.42, 13.92], [-3.94, 0.19, 14.73], [-5.91, 1.43, 16.29], [-7.9, 0.21, 17.35], [-11.78, -4.53, 17.94], [-3.94, -1.98, 6.85], [-11.82, 0.38, 7.33], [-1.97, -0.78, 8.29], [-11.81, 0.42, 9.86], [-1.97, -0.8, 10.7], [-3.94, -2.02, 11.5], [-1.97, -0.93, 13.14], [-3.95, -2.16, 13.99], [-11.85, 0.24, 14.83], [-4.11, -2.2, 16.49], [-5.87, -3.14, 18.11], [-1.99, -0.86, 17.76], [-9.85, -5.55, 6.85], [-7.88, -6.76, 7.33], [-7.88, -4.35, 8.29], [-7.88, -6.72, 9.86], [-7.88, -4.37, 10.7], [-9.84, -5.59, 11.5], [-7.88, -4.5, 13.14], [-9.83, -5.72, 13.92], [-7.86, -6.95, 14.8], [-9.82, -5.67, 16.28], [-3.96, 0.3, 17.14], [-7.88, -4.54, 17.97], [-15.75, -1.98, 6.85], [-13.78, -3.19, 7.33], [-13.78, -0.78, 8.29], [-13.78, -3.15, 9.86], [-13.78, -0.8, 10.7], [-15.75, -2.02, 11.5], [-13.78, -0.93, 13.14], [-15.77, -2.13, 13.96], [-13.79, -3.35, 14.71], [-15.74, -2.1, 16.37], [-7.81, -6.88, 17.32], [-13.76, -1.06, 17.99], [-8.71, -1.24, 28.99], [-8.85, -2.9, 26.84], [-8.73, -1.28, 24.5], [-8.91, -2.73, 22.24], [-8.45, -1.11, 19.9], [-10.38, -3.71, 28.99], [-10.51, -5.37, 26.84], [-10.39, -3.75, 24.5], [-10.46, -5.27, 22.1], [-10.31, -3.49, 19.89], [-4.17, 0.96, 28.99], [-4.31, -0.71, 26.84], [-4.18, 0.92, 24.5], [-4.14, -0.6, 22.25], [-4.11, 0.85, 19.91], [-11.59, -0.96, 28.99], [-11.73, -2.63, 26.84], [-11.6, -1.01, 24.5], [-11.83, -2.59, 22.11], [-11.69, -0.9, 19.87], [-13.26, -3.43, 28.99], [-13.39, -5.1, 26.84], [-13.27, -3.48, 24.5], [-13.34, -5.14, 22.13], [-13.38, -3.45, 19.85], [-7.05, 1.24, 28.99], [-7.18, -0.43, 26.84], [-7.06, 1.19, 24.5], [-7.19, -0.35, 22.3], [-7.0, 1.16, 19.91], [-14.47, -0.69, 28.99], [-14.6, -2.35, 26.84], [-14.48, -0.73, 24.5], [-14.67, -2.58, 22.23], [-4.81, -4.33, 20.33], [-16.13, -3.16, 28.99], [-8.39, 2.31, 26.84], [-16.15, -3.2, 24.5], [-8.46, 2.26, 22.07], [-16.37, -3.06, 19.85], [-9.92, 1.51, 28.99], [-10.06, -0.16, 26.84], [-9.94, 1.46, 24.5], [-10.07, -0.12, 22.06], [-9.97, 1.45, 19.38], [-7.5, -3.98, 28.99], [-7.64, -5.65, 26.84], [-7.51, -4.03, 24.5], [-7.67, -5.75, 22.23], [-7.5, -3.88, 20.32], [-9.17, -6.45, 28.99], [-1.43, -0.98, 26.84], [-9.18, -6.5, 24.5], [-1.44, -1.0, 21.99], [-9.18, -6.37, 19.75], [-2.96, -1.79, 28.99], [-12.94, 0.12, 26.84], [-2.97, -1.83, 24.5], [-12.97, 0.22, 22.18], [-3.26, -2.1, 19.59], [-5.83, -1.51, 28.99], [-5.97, -3.18, 26.84], [-5.85, -1.56, 24.5], [-6.0, -3.29, 22.52], [-5.78, -1.73, 20.49]], "relaxed_positions_A": [[-11.82, -1.98, 6.85], [-9.85, -3.19, 7.33], [-9.85, -0.78, 8.29], [-9.85, -3.15, 9.86], [-9.85, -0.8, 10.7], [-11.81, -2.02, 11.5], [-9.84, -0.93, 13.14], [-11.81, -2.12, 13.93], [-9.8, -3.32, 14.74], [-11.81, -2.18, 16.3], [-13.76, -3.32, 17.16], [-9.92, -1.04, 17.85], [-9.85, 1.59, 6.85], [-7.88, 0.38, 7.33], [-7.88, 2.79, 8.29], [-7.88, 0.42, 9.86], [-7.88, 2.77, 10.7], [-9.84, 1.55, 11.5], [-7.88, 2.64, 13.14], [-9.85, 1.42, 13.96], [-7.89, 0.19, 14.83], [-9.85, 1.44, 16.4], [-11.85, 0.35, 17.44], [-7.79, 2.62, 17.9], [-7.88, -1.98, 6.85], [-5.91, -3.19, 7.33], [-5.91, -0.78, 8.29], [-5.91, -3.15, 9.86], [-5.91, -0.8, 10.7], [-7.88, -2.02, 11.5], [-5.91, -0.93, 13.14], [-7.84, -2.13, 14.0], [-5.9, -3.36, 14.78], [-7.73, -2.17, 16.46], [-9.78, -3.34, 17.19], [-5.89, -0.71, 18.11], [-5.91, 1.59, 6.85], [-3.94, 0.38, 7.33], [-11.82, -4.35, 8.29], [-3.94, 0.42, 9.86], [-11.81, -4.37, 10.7], [-5.91, 1.55, 11.5], [-11.81, -4.5, 13.14], [-5.92, 1.42, 13.93], [-3.94, 0.2, 14.74], [-5.9, 1.45, 16.3], [-7.95, 0.24, 17.39], [-11.79, -4.51, 17.95], [-3.94, -1.98, 6.85], [-11.82, 0.38, 7.33], [-1.97, -0.78, 8.29], [-11.81, 0.42, 9.86], [-1.97, -0.8, 10.7], [-3.94, -2.02, 11.5], [-1.97, -0.93, 13.14], [-3.94, -2.16, 13.99], [-11.84, 0.24, 14.85], [-4.07, -2.17, 16.47], [-5.87, -3.13, 18.06], [-2.01, -0.81, 17.84], [-9.85, -5.55, 6.85], [-7.88, -6.76, 7.33], [-7.88, -4.35, 8.29], [-7.88, -6.72, 9.86], [-7.88, -4.37, 10.7], [-9.84, -5.59, 11.5], [-7.88, -4.5, 13.14], [-9.83, -5.72, 13.92], [-7.87, -6.92, 14.79], [-9.84, -5.66, 16.3], [-3.96, 0.29, 17.15], [-7.86, -4.57, 17.94], [-15.75, -1.98, 6.85], [-13.78, -3.19, 7.33], [-13.78, -0.78, 8.29], [-13.78, -3.15, 9.86], [-13.78, -0.8, 10.7], [-15.75, -2.02, 11.5], [-13.78, -0.93, 13.14], [-15.77, -2.13, 13.95], [-13.79, -3.33, 14.71], [-15.74, -2.11, 16.36], [-7.82, -6.91, 17.34], [-13.76, -1.03, 17.94], [-8.73, -1.24, 29.03], [-8.87, -2.91, 26.87], [-8.75, -1.29, 24.53], [-8.93, -2.77, 22.27], [-8.53, -1.16, 19.96], [-10.4, -3.72, 29.03], [-10.53, -5.38, 26.87], [-10.41, -3.76, 24.53], [-10.49, -5.3, 22.15], [-10.33, -3.57, 19.93], [-4.19, 0.95, 29.03], [-4.32, -0.72, 26.87], [-4.2, 0.91, 24.53], [-4.18, -0.65, 22.26], [-4.12, 0.83, 19.92], [-11.61, -0.97, 29.03], [-11.75, -2.64, 26.87], [-11.62, -1.02, 24.53], [-11.83, -2.63, 22.15], [-11.7, -0.97, 19.91], [-13.27, -3.44, 29.03], [-13.41, -5.11, 26.87], [-13.29, -3.49, 24.53], [-13.36, -5.18, 22.17], [-13.38, -3.49, 19.91], [-7.06, 1.23, 29.03], [-7.2, -0.44, 26.87], [-7.08, 1.18, 24.53], [-7.23, -0.4, 22.3], [-7.0, 1.13, 19.95], [-14.49, -0.7, 29.03], [-14.62, -2.36, 26.87], [-14.5, -0.74, 24.53], [-14.65, -2.56, 22.25], [-4.81, -4.3, 20.26], [-16.15, -3.17, 29.03], [-8.41, 2.3, 26.87], [-16.17, -3.21, 24.53], [-8.46, 2.26, 22.1], [-16.31, -3.1, 19.96], [-9.94, 1.5, 29.03], [-10.08, -0.17, 26.87], [-9.96, 1.46, 24.53], [-10.09, -0.13, 22.1], [-9.94, 1.42, 19.63], [-7.52, -3.99, 29.03], [-7.66, -5.66, 26.87], [-7.53, -4.04, 24.53], [-7.67, -5.75, 22.28], [-7.52, -3.9, 20.28], [-9.19, -6.46, 29.03], [-1.45, -0.99, 26.87], [-9.2, -6.51, 24.53], [-1.45, -1.04, 22.04], [-9.17, -6.36, 19.87], [-2.98, -1.79, 29.03], [-12.96, 0.11, 26.87], [-2.99, -1.84, 24.53], [-12.98, 0.19, 22.24], [-3.13, -2.04, 19.8], [-5.85, -1.52, 29.03], [-5.99, -3.19, 26.87], [-5.87, -1.56, 24.53], [-6.02, -3.31, 22.49], [-5.83, -1.72, 20.4]], "largest_force_eV_per_A": 0.063}, "run_times": ["structure search with the learned potential PET-MAD and D3 (149 atoms): 221 s on 16 vCPUs (Intel Xeon).", "r²SCAN+rVV10 relaxation of a slab in our DFT code, 3 runs (65 to 149 atoms): 48 to 841 s each on 16 vCPUs (AMD EPYC, Intel Xeon).", "r²SCAN+rVV10 single point of a slab in our DFT code, 3 runs (65 to 149 atoms): 118 to 863 s each on 16 vCPUs (Intel Xeon)."]}